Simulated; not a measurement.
{"formula": "Rb3Cd2O4", "space_group": "C2/m", "property": "magnetic ground state among collinear orders", "method": {"name": "r²SCAN", "program": "dft", "known_error": "On oxides and halides that come out as metals without a U in our tests, it told rightly whether a magnet has a net moment or is an antiferromagnet in 25 of 44, and gave moments to 32 of 38 that have no magnetic order. Its competing phases and elements may have used any of our builds. Put on one zero, their energies agreed within 0.13 meV per atom in nine of ten, but about one magnetic run in fifty ended in another state."}, "notes": ["The moments are spins alone, and a site's is that within a sphere whose radius is about 0.4 of its atom's shortest bond.", "A label such as O1 counts that element's sites, in the structure's order.", "r²SCAN can give a metal moments that are too large, or that the real one lacks, and can choose the wrong order."], "caution": "Some of these results are doubtful; see the notes after them.", "structure": {"cell": {"a": 13.111, "b": 3.788, "c": 9.899, "beta": 128.48}, "sites": [["Rb", "2a", 0, 0, 0], ["Rb", "4i", 0.1843, 0, 0.7848], ["Cd", "4i", 0.3667, 0, 0.6323], ["O", "4i", 0.2279, 0, 0.3536], ["O", "4i", 0.4355, 0, 0.1484]], "relaxed_in": "r²SCAN", "starting_structure": "a calculated one from the Alexandria database"}, "values": {"magnetic_order": "ferromagnetic", "kind_of_order_is_decided_in_this_method": false, "net_moment_μB_per_formula_unit": 1.0, "magnetisation_T": 0.061, "site_moments_μB": {"O1": 0.08, "O2": 0.38}, "spin_polarisation_at_fermi_level_percent": -100, "whole_band_gap_of_the_insulating_spin_eV": 2.08, "list_of_orders": [{"order": "parallel spins", "energy_meV_per_magnetic_atom": 0}, {"order": "spins opposed in all of the O2–O2 pairs at 3.82 Å, half at 4.23 Å, all at 4.25 Å and all at 5.96 Å", "energy_meV_per_magnetic_atom": 2.3}, {"order": "spins opposed in all of the O2–O2 pairs at 3.82 Å, half at 4.23 Å, all at 4.25 Å and none at 5.96 Å", "energy_meV_per_magnetic_atom": 7.3}, {"order": "spins opposed in none of the O2–O2 pairs at 3.82 Å, none at 4.23 Å, none at 4.25 Å and all at 5.96 Å", "energy_meV_per_magnetic_atom": 8.0}]}, "ground_state": {"method": "r²SCAN", "program": "dft", "energy_above_hull_meV_per_atom": 101}, "notes_on_the_results": {"notes": ["By their coarse meshes of k-points, the list's energies can be several meV off.", "The polarisation is averaged over about 0.1 eV, and is negative since it favours the minority spin.", "The magnetic order is undecided, since the lowest states are too close to rank with confidence. One of them has opposed spins and no net moment, and the values are for another.", "This is the lowest state found from 14 collinear starts. The list's distances and energies, per magnetic atom, are from rougher runs with fewer k-points, on the structure to which parallel spins first relaxed. With the two compared states relaxed and with the full k-points, the best other state lies 2.0 meV per magnetic atom higher. The list leaves out further states, from +9.4 up. The atoms that count as magnetic here are half of the O.", "Parallel spins gain 16.6 meV per magnetic atom by a distortion that changes the crystal's symmetry, to which an opposed order led, and the comparison allows for that.", "A distortion to a lower symmetry strains the crystal by up to 1.8% and shifts atoms by up to 0.04 Å, which is averaged out in the structure that is given.", "It is a half-metal, with its gap in the majority spin. The crystal's carriers and moments are those of holes in its anions' p bands. A functional without exact exchange spreads such holes too far, and so can a hybrid on the same symmetric structure. A real crystal would probably trap them, on single anions or in bonds between two, and not be a magnetic metal."]}}